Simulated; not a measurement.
{"formula": "BaMg2Sb2", "space_group": "P-3m1", "property": "point defect", "of": {"defect": "K on Ba's site"}, "method": {"name": "HSE06 supercell at one k-point, with the atoms held where r²SCAN+rVV10 left them after a search in PBEsol, and corrected for its size", "program": "VASP 6.6.1, with our DFT code for the band gap and the permittivities, and pydefect 0.10.1 for the correction"}, "notes": ["Charges from +1 to −1 were calculated, in a supercell of 50 atoms whose images lie 11.6 Å apart. There, at one mean-value k-point, away from Γ, VASP relaxed eight defect structures with PBEsol, and then, with r²SCAN+rVV10, the best at each charge that the defect held. A relaxation stops, often at its first step in the second functional, once it is predicted to gain under 4 meV more in the first or 8 meV in the second, and that gain is counted. One that runs out of steps may have up to 50 meV left. The size correction (after Kumagai and Oba) uses a static permittivity of 13.7 to 15.5 by axis.", "Only the nearest neighbours are listed, so longer bonds may be left out.", "A shallow level's depth isn't the hybrid's own, since the model takes its mass and permittivity from the study in r²SCAN.", "The remaining notes are on the crystal's structure and ground state.", "Without spin–orbit coupling, a narrow gap in r²SCAN+rVV10 of a compound of Sb, Te, Hg or Tl can be too wide as well as too narrow.", "With spin–orbit coupling a gap in r²SCAN+rVV10 is usually too narrow, so it needn't be nearer the real one than the gap without."], "caution": "Some of these results are doubtful; see the notes after them.", "structure": {"cell": {"a": 4.773, "c": 8.145}, "sites": [["Ba", "1a", 0, 0, 0], ["Mg", "2d", "1/3", "2/3", 0.3764], ["Sb", "2d", "1/3", "2/3", 0.7316]], "relaxed_in": "r²SCAN+rVV10", "starting_structure": "a measured one from the Crystallography Open Database"}, "values": {"host_band_gap_eV": 1.36, "stable_charges": [0, -1], "transition_levels": [{"charges": "0/-1", "above_valence_band_eV": 0.03, "below_conduction_band_eV": 1.33, "kind": "shallow acceptor"}]}, "ground_state": {"method": "r²SCAN+rVV10", "program": "our DFT code", "energy_above_hull_meV_per_atom": 0, "magnetic_order": "none"}, "notes_on_the_results": {"notes": ["VASP then ran HSE06 on two of the defect's structures and on the perfect cell, with the atoms held. Those are the states that were stable in r²SCAN or might become so, and the hybrid hasn't tested any other charge. The valence-band top is the perfect cell's highest level, moved by r²SCAN's step from its k-point to the true top, and the gap of 1.4 eV is HSE06's by our DFT code. These values leave out spin–orbit coupling, which narrows the ground state's gap by 0.21 eV.", "As the Fermi level rises through the gap, the defect's charge goes from 0 to −1. (0/−1) is shallow: no deeper state of its hole was found, and a hydrogen-like model with a calculated band mass of 0.44 free-electron masses binds it by roughly 0.029 eV. No positive state was found to be stable in the gap.", "Counting from the valence-band top, the study from r²SCAN+rVV10's energies, in the same gap, has (0/−1) shallow, about 0.029 eV from the valence-band top by a hydrogen-like model.", "At a charge of −1, it has 6 Sb at 3.55 Å and 6 Mg at 4.10 Å, where Ba had 6 Sb at 3.52 Å and 6 Mg at 4.12 Å.", "In HSE06 some of the charge is in a band at a charge of 0, so that state is left out.", "These further numbers aren't settled. A state at a charge of 0 isn't counted, since some of the charge is in a band. If it is counted, then by HSE06's own states, at 0 and −1, (0/−1) lies 0.00 eV inside the valence band. The energy of so spread a hole depends on the cell. At its one k-point, the perfect crystal's highest filled level lies 0.22 eV below the valence-band top, and the hole gains up to 0.08 eV by exchange with itself.", "The remaining notes are on the crystal's structure and ground state.", "Learned potentials relaxed some other structures of this formula and put them higher, and DFT didn't calculate them, so one may still be lower."], "on_the_method": {"known_error": "Only two deep acceptors' levels were checked, which were 0.06 and 0.13 eV deeper than measured."}}, "run_times": {"this_property": ["Our DFT code, r²SCAN single point, 2 runs (5 atoms): 6 s (75 k-points) and 9 s (288 k-points) on 4 vCPUs.", "Our DFT code, r²SCAN single point with band energies, 3 runs (5 atoms, 75 k-points): from 7 s (bands at 18 k-points) to 12 s (bands at 68 k-points) on 4 vCPUs (AMD EPYC), summing to 30 s.", "Our DFT code, HSE06 single point with band energies (5 atoms, 144 k-points, bands at 2 k-points): 50 s on 16 vCPUs (AMD EPYC).", "Our DFT code, r²SCAN single point with band energies (5 atoms, 144 k-points, bands at 4 k-points): 7 s on 4 vCPUs (AMD EPYC).", "Our DFT code, r²SCAN DFPT Γ-point phonons, permittivity and Born charges with their ground state (5 atoms, 144 k-points, 405-point k-mesh for the density and further k-points of its own for the field's response): 33 s on 16 vCPUs (AMD EPYC).", "pydefect, finite-size charge corrections, 8 runs: 2 to 3 s each on 4 vCPUs, summing to 18 s.", "Its runs, timed or not, include those on the perfect crystal, and the semilocal search for the defect's structures."]}}